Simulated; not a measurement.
{"fragment": "CH3", "formula": "CH3", "covered_by": "F*, 24 in the cell, or 17.5 a nm²", "face": "γ-TiAl(110)", "about": "Part of a network of reactions for the thermal atomic layer deposition of TiAl on itself. The slab was cut from the crystal at rev-vdW-DF2's lattice (a = 2.808, c = 4.064 Å), and is 8.4 Å thick, with its lowest 57% of atoms held and Al outermost. Its indices are those of the usual four-atom cell, whose a is √2 times that one. In rev-vdW-DF2 it had the lowest surface energy, by only 1 to 3%, of 8 endings of 5 low-index faces that aren't polar, each in its smallest cell, at chemical potentials midway between those of the film's equilibria with its two neighbouring solids. In rev-vdW-DF2's tests of this slab with Cl, CO and an adatom, a finer k-mesh than the energies' moved an energy of adsorption by up to 0.02 eV (1.3%), a wider cell (where the site was the same) by 0.02 eV (1.4%), and more held layers by 0.09 eV (6.0%), where the percentages are of those energies' mean size. The film is taken to be this form of the crystal, though it may grow in another, or be amorphous. The clean slab has no moment in rev-vdW-DF2, but r²SCAN+rVV10 has a magnetic state that is 5 meV an atom lower, which isn't used.", "method": "Plane-wave PAW DFT in our DFT code. rev-vdW-DF2 made the structures and vibrations, from starts that learned potentials proposed, and r²SCAN+rVV10, optB88-vdW and RPBE are single points on those structures. optB88-vdW is close kin to rev-vdW-DF2, so their agreement shows little. RPBE has no dispersion, so it binds large fragments too weakly, to the slab and to each other. A star marks what is adsorbed. Energies are electronic, with no zero-point energy unless they say so. PET-MAD ran with D3 dispersion. The slab is Al48Ti36, with its lowest 48 atoms held, in a cell of 1.37 nm² by 25 Å, with a dipole correction. Its k-mesh is 2×2 shifted for structures and 3×3 for energies, which are extrapolated from a Gaussian smearing of 0.2 eV. Each energy had a search for lower electronic states. rev-vdW-DF2's also tested for a magnet, and the other methods have spin only where it found one. In a bond or a structure the slab's atoms are marked (s) and the layer's (l), and z is from the slab's highest atom under the layer alone. Atoms count as bonded within 1.22 times the sum of their covalent radii plus 0.1 Å, and hollows of different stacking aren't told apart. Wavenumbers are with the slab held still, so by the reduced mass the stretch of a bond to one of its atoms is too low, by up to about half where that atom is much the lighter. The layer is held still too, so the stretch of a heavy atom's bond to one of its light atoms can be several times too low. The layer's copies are spectators, and whatever the equation names is added to them. Every structure has that same count, which stay whole on the slab but are arranged anew, and its energy is taken against the layer alone, as its own search arranged it, which needn't be the lowest way. What is added can squeeze the spectators into the rest of a small cell, which can cost more than on a wide face at this coverage. Only a metal atom that is added, bare or in a complex, may bond to spectators, and not if one of its ligands is their like. Any other bond to one counts as another species, and so as another step. Whether such a layer would form, or last at a process's temperature, isn't tested here.", "the_layer_alone_in_rev-vdW-DF2": {"copies_by_their_bonds": {"F to 2 Al": 16, "F to 1 Al and 2 Ti": 8}, "copies_under_a_slab_atom": 2, "it_rebuilds_the_face": "It moves atoms of the slab by up to about 1.3 Å."}, "known_errors": ["Against 9 binding energies of H, O and small molecules on Ru, Rh and Ir, derived from measurements, the mean absolute error was 0.33 eV (29% of the mean size) in rev-vdW-DF2, 0.49 (43%) in r²SCAN+rVV10, 0.33 (29%) in optB88-vdW and 0.29 (25%) in RPBE. In rev-vdW-DF2, all of them were too strong. RPBE's error is mostly that of NH₃ and two alkanes, which it binds too weakly or not at all. In rev-vdW-DF2, 7 differences between them of over 0.2 eV (0.61 on average) were 25% off, and 100% had the right sign. So rev-vdW-DF2 missed our pass mark (0.2 eV and 25%, with differences under 50% off and 85% right in sign). Trends between faces are barely tested. No measured case had a halogen, a precursor or a large ligand, or was on Mo or a compound.", "That check is of clean faces. Among spectators only two values were checked, water's binding among O on Ru and CO's barrier to burning among O on Rh (with 0.44 of a layer, against the measured 0.5), and the mean absolute error was 0.18 eV (20% of the mean size) in rev-vdW-DF2, 0.33 (37%) in r²SCAN+rVV10, 0.18 (21%) in optB88-vdW and 0.27 (30%) in RPBE. These are too few for a pass.", "A lower arrangement may exist. A fragment that is no step's reactant has seldom had such a start.", "Of 161 random states and tops on covered faces, a search twice as long from another seed found one lower by over 0.1 eV for 29 (18%), by 1.12 eV at most, and only a higher one for 25. It found one for 1 of the 2 that had none.", "In 14 random cases with no spin in the narrower cells, VASP's r²SCAN+rVV10 gave the saddles' heights over their two ends within 0.008 eV of this program's on average (1.0% of their mean size), and 0.04 eV at worst."], "search": "The learned potential PET-MAD relaxed 124 starts, and then 96 changes to the lowest. Some were set aside, as one of the slab's atoms left its site (50 starts). Another learned potential relaxed the lowest again. DFT relaxed 2 of the proposed structures.", "reaction": "CH3(g) → CH3*", "its_energy_eV": {"covered": {"rev-vdW-DF2": -2.53, "r²SCAN+rVV10": -2.49, "optB88-vdW": -2.67, "RPBE": -2.15, "range": "0.52 eV, 21% of their mean size (0.18 eV without RPBE)", "signs": "agree"}, "clean": {"rev-vdW-DF2": -1.87, "r²SCAN+rVV10": -1.69, "optB88-vdW": -1.89, "RPBE": -1.57}}, "rise_from_the_clean_face_eV": {"rev-vdW-DF2": -0.66, "r²SCAN+rVV10": -0.8, "optB88-vdW": -0.78, "RPBE": -0.58, "range": "0.22 eV, 31% of their mean size (0.14 eV without RPBE)", "signs": "agree"}, "in_rev-vdW-DF2": {"bonded": "C to 1 Al", "bonded_on_the_clean_face": "C to 1 Al", "bonds_to_the_slab_Å": {"C1–Al(s)": [1.94]}, "own_bonds_Å": {"C1–H2": 1.1, "C1–H3": 1.1, "C1–H4": 1.1}, "bader_charge_e": -0.68, "bader_charges_e": {"C1": -0.71, "H2": 0.01, "H3": 0.01, "H4": 0.01}, "work_function_eV": {"the_layer_alone": 4.79, "with_it": 4.8}, "to_the_nearest_spectators_Å": ["C1–F(l) 2.79", "C1–F(l) 2.80", "C1–F(l) 3.33"], "structure_Å": "C1 0.00 0.00 2.49; H2 0.56 0.87 2.86; H3 -1.01 0.07 2.93; H4 0.46 -0.91 2.90; Al(s) -0.11 -0.04 0.56; F(l) -0.23 1.81 0.38; F(l) -0.27 -1.88 0.44; F(l) 1.34 -0.07 -0.56"}, "notes_on_the_results": {"doubts": ["CH3*, with the layer, moves an atom of the slab by about 1.47 Å, so it doesn't simply lie on the face as that was cut."]}, "run_times": ["a search for a fragment's layers with the learned potential PET-MAD (116 atoms): 7,707 s on 16 vCPUs (AMD EPYC).", "anneals by molecular dynamics, and relaxations with a learned potential, and not DFT (108 atoms): 77 s on one shared H100.", "relaxations with a learned potential, and not DFT, 2 runs (108 to 112 atoms): 1 to 2 s each on one shared H100.", "rev-vdW-DF2 relaxation of a slab in our DFT code, 7 runs (108 to 112 atoms): 86 to 447 s each on 16 vCPUs (AMD EPYC, Intel Xeon).", "rev-vdW-DF2 single point on a slab in our DFT code, with a search for lower electronic states, 5 runs (108 to 112 atoms): 24 to 786 s each on 16 vCPUs (AMD EPYC, Intel Xeon).", "a search for a fragment's poses with the learned potential PET-MAD (88 atoms): 101 s on 16 vCPUs (AMD EPYC).", "a search for a fragment's poses among spectators with the learned potential PET-MAD (112 atoms): 2,027 s on 16 vCPUs (Intel Xeon).", "r²SCAN+rVV10 single point on a slab in our DFT code, with a search for lower electronic states, 3 runs (108 to 112 atoms): 223 to 640 s each on 16 vCPUs (AMD EPYC, Intel Xeon).", "optB88-vdW single point on a slab in our DFT code, with a search for lower electronic states, 3 runs (108 to 112 atoms): 66 to 74 s each on 16 vCPUs (AMD EPYC, Intel Xeon).", "RPBE single point on a slab in our DFT code, with a search for lower electronic states, 3 runs (108 to 112 atoms): 34 to 67 s each on 16 vCPUs (AMD EPYC).", "rev-vdW-DF2 force constants of an adsorbate by finite differences in our DFT code (112 atoms): 699 s on 16 vCPUs (AMD EPYC)."]}